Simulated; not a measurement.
{"molecule": "RuH4", "what": "The cross section and rate for the ionisation of ruthenium tetrahydride by electrons, with its polarisability, in the gas", "formula": "H4Ru", "about": "Each species is calculated as one molecule in vacuum, in its lowest form found. Molecules are chosen to fill series, and some have never been made.", "series": ["The ions of MH4, in the gas", "The ions of RuX4, in the gas", "The ions of RuHₙ, in the gas", "The ions of RuH₄₋ₙFₙ, in the gas", "The ions of RuH₄₋ₙClₙ, in the gas"], "method": {"structure": "The lowest form found of the neutral, a singlet, from starts that the learned potential OrbMol-v2 proposed. It was relaxed in ωB97X-D3(BJ), in PySCF.", "cross_section": "The binary-encounter-Bethe (BEB) model of Kim and Rudd (Phys. Rev. A 50, 3954), a formula with no fitted constant, on the binding and kinetic energies of Hartree–Fock orbitals from PySCF 2.15.1. Those are in def2-TZVP. The level with the largest share (100%) of the orbital that ωB97X-D3(BJ)'s ion lacks is moved to ωB97M-V's vertical ionisation energy, as is any that lies above that, and the others keep Hartree–Fock's energies, which are often too deep. The rates depend strongly on those levels, so they're rougher than the peak. It's the total over all the ions that a collision gives, but leaves out excitation followed by autoionisation. Orbitals of like energies are listed together. Atoms beyond Ne have that basis uncontracted, and SBKJC core potentials, after Huo and Kim (Chem. Phys. Lett. 319, 576). Ionisation from those cores is left out.", "on_G₀W₀'s_levels": "The same sum, on ωB97X-D3(BJ)'s orbitals in that basis, with their binding energies from PySCF's G₀W₀ (density-fitted, by analytic continuation), and with no level moved. Each estimates a band of the photoelectron spectrum, without spin–orbit coupling, though beyond about 20 eV a real band often breaks up into satellites. Levels that DFT puts deeper than 40 eV only keep DFT's energies, and are marked so. A level's make-up is Löwdin's, in the free atoms' orbitals.", "dipole_and_polarisability": "ωB97M-V without its VV10 term, in PySCF, with all electrons in x2c-TZVPPall and diffuse functions. The polarisability is the electronic part alone, from the dipole in small static fields."}, "checks_against_measurements": ["On 1 measured peak cross section of a transition metal's compound, BEB on Hartree–Fock's levels is off by 0.30 Å² (2.0%), but that is too few to judge. BEB on G₀W₀'s levels is off by 9.7%.", "The rates, and the cross sections away from the peak, aren't checked.", "On 23 measured first photoelectron bands of transition metals' compounds (mostly closed shells), G₀W₀ is off by a mean of 0.25 eV (2.6%) and at most 0.7 eV, which passes the limit of 5% that was set beforehand. Their deeper levels aren't checked.", "On 16 measured polarisabilities (of hydrides, halides, three metallocenes and OsO4), ωB97M-V is off by a mean of 0.31 Å³ (3.6%), which passes the limit of 6% that was set beforehand, as do its trends. It had no case like this one, so this counts as unchecked."], "vertical_ionisation_energy_eV": {"ωB97M-V": 8.74, "PBE0-D3(BJ)": 8.69, "r²SCAN-D4": 8.71, "B2GP-PLYP-D3(BJ)": 8.8, "CCSD(T)": 8.81}, "Hartree–Fock_orbitals_[binding_eV,kinetic_eV,electrons]": [[11.1, 66.4, 4, "moved to the ionisation energy"], [11.5, 39.4, 2], [12.3, 34.7, 4], [13.4, 24.6, 2], [59.6, 59.5, 6], [87.0, 37.0, 2]], "BEB_cross_section_Å²": {"10 eV": 0.276, "12 eV": 0.77, "15 eV": 2.14, "20 eV": 4.24, "30 eV": 6.7, "50 eV": 8.34, "70 eV": 8.57, "100 eV": 8.24, "200 eV": 6.53, "500 eV": 3.85, "1000 eV": 2.34}, "its_peak": {"eV": 68, "Å²": 8.57}, "BEB_rate_coefficient_for_Maxwellian_electrons_m³_per_s": {"kT = 2 eV": {"value": 4.3e-16, "with_the_methods'_highest_and_lowest_ionisation_energies": [4.1e-16, 4.4e-16]}, "kT = 3 eV": {"value": 2.9e-15, "with_the_methods'_highest_and_lowest_ionisation_energies": [2.8e-15, 2.9e-15]}, "kT = 5 eV": {"value": 1.6e-14, "with_the_methods'_highest_and_lowest_ionisation_energies": [1.6e-14, 1.6e-14]}, "kT = 10 eV": {"value": 7.1e-14, "with_the_methods'_highest_and_lowest_ionisation_energies": [7e-14, 7.1e-14]}}, "on_G₀W₀'s_levels": {"G₀W₀_levels_[binding_eV,kinetic_eV,electrons,make-up]": [[8.8, 63.9, 4, "100% Ru 4d"], [10.7, 41.5, 2, "58% Ru 4d, 33% H 1s"], [11.9, 38.0, 4, "50% Ru 4d, 48% H 1s"], [12.8, 22.4, 2, "71% H 1s"], [52.2, 59.8, 6, "98% Ru 4p", "DFT's"], [75.6, 37.3, 2, "96% Ru 4s", "DFT's"]], "BEB_cross_section_Å²": {"10 eV": 0.276, "12 eV": 0.881, "15 eV": 2.45, "20 eV": 4.64, "30 eV": 7.15, "50 eV": 8.78, "70 eV": 9.02, "100 eV": 8.67, "200 eV": 6.84, "500 eV": 4.03, "1000 eV": 2.44}, "its_peak": {"eV": 68, "Å²": 9.02}, "BEB_rate_coefficient_for_Maxwellian_electrons_m³_per_s": {"kT = 2 eV": 4.7e-16, "kT = 3 eV": 3.2e-15, "kT = 5 eV": 1.8e-14, "kT = 10 eV": 7.7e-14}, "agreement": "Its first level, at 8.77 eV, is within 1% of ωB97M-V's vertical ionisation energy without its spin–orbit shift. Its peak is 5% above that on Hartree–Fock's levels, and its rate at kT = 3 eV is 11% above theirs."}, "in_ωB97M-V": {"dipole_moment_D": 2.65, "mean_polarisability_Å³": 6.0}, "atoms_in_ωB97X-D3(BJ)_Å": "Ru 0.000 0.000 0.000; H -0.359 1.021 1.051; H -1.420 -0.130 0.601; H 0.042 1.477 -0.461; H 0.903 0.009 1.257", "run_times": ["ωB97X-D3(BJ) relaxations of a neutral species, with its vibrations, and its single points in four functionals and with spin–orbit coupling, and its ions at that structure, its Hartree–Fock orbitals and its dipole in small fields, in PySCF (5 atoms): 252 s on 4 vCPUs (AMD EPYC).", "ωB97X-D3(BJ) single points of a neutral and its cation, with the neutral's Hartree–Fock orbitals and G0W0 levels, in PySCF (5 atoms): 19 s on 4 vCPUs (Intel Xeon)."]}